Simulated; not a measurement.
{"formula": "Rb4CdU3O12", "space_group": "Im-3m", "property": "effective masses", "method": {"name": "r²SCAN without spin–orbit coupling or phonons, as the bare bands' conductivity masses, averaged over each edge's carriers at 300 K", "program": "The DFT code and BoltzTraP2 26.3.1"}, "notes": ["The distance to the next band is the least at one k-point, among the states within 0.1 eV of the edge.", "A density-of-states mass gives the effective density of states at 300 K, and can lie under the conductivity mass where a band isn't parabolic.", "Values are capped at 50 mₑ. A heavier mass is only rough, and the interpolation's noise can make it far too light.", "The calculated cell is nearly 4 copies of a smaller one. That folds the bands, so the next band can be the same one, brought from another wavevector.", "In reality an actinide's 5f bands are much changed by spin–orbit coupling and by correlation, which are left out, so the figures for any edge that is made of them are only a rough guide.", "The remaining notes are on the crystal's structure and ground state.", "Where empty 5f levels set the gap, that in r²SCAN can be far narrower than a hybrid functional's, and we haven't tested it against measurement.", "With spin–orbit coupling a gap in r²SCAN is usually too narrow, so it needn't be nearer the real one than the gap without."], "caution": "Some of these results are doubtful; see the notes after them.", "structure": {"cell": {"a": 8.643}, "sites": [["Rb", "8c", 0.25, 0.25, 0.25], ["Cd", "2a", 0, 0, 0], ["U", "6b", 0, 0.5, 0.5], ["O", "12d", 0.25, 0, 0.5], ["O", "12e", 0.2736, 0, 0]], "relaxed_in": "r²SCAN", "starting_structure": "a calculated one from the Alexandria database"}, "values": {"electron_mass_mₑ": "over 50", "electron_density_of_states_mass_mₑ": 20, "effective_density_of_conduction_states_at_300_K_per_cm3": 2.3e+21, "distance_to_the_next_conduction_band_eV": 0.0, "hole_mass_mₑ": 2.4, "hole_density_of_states_mass_mₑ": 11, "effective_density_of_valence_states_at_300_K_per_cm3": 9.1e+20, "distance_to_the_next_valence_band_eV": 0.0}, "ground_state": {"method": "r²SCAN", "program": "dft", "energy_above_hull_meV_per_atom": 0, "magnetic_order": "none"}, "notes_on_the_results": {"notes": ["Electrons: 58 mₑ in all directions. Their density-of-states mass, with all bands and valleys, is 20.0 mₑ. At the edge's own wavevector, the next band lies 0.04 eV higher. Among the states within 0.1 eV of the edge, that vertical distance falls to zero.", "Two bands meet at the valence top, to within 5 meV."], "on_the_method": {"known_error": "We have no test on bands as narrow as its electrons', whose masses depend strongly on the functional, and whose real carriers often hop as small polarons."}}, "run_times": {"this_property": ["r²SCAN single point with band energies, 2 runs (20 atoms, 3×3×3 k-mesh): 10 s (bands at 1 k-point) and 18 s (bands at 16 k-points) on 4 vCPUs (Intel Xeon).", "r²SCAN single point with band energies, 4 runs (20 atoms, 3×3×3 k-mesh): from 12 s (bands at 169 k-points) to 76 s (bands at 320 k-points) on 16 vCPUs, summing to 2.1 min.", "BoltzTraP2, band interpolation and Boltzmann transport (20 atoms, 12 bands, 241 irreducible k-points): 10 s on 4 vCPUs (Intel Xeon).", "Together these used 36 vCPU-minutes."]}}